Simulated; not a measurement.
{"material": "Be on CdSe(0001)", "family": "semiconductors under one contact", "design": {"semiconductor": "CdSe", "face": "(0001)", "contact": "Be"}, "name": "Be on CdSe(0001)", "semiconductor": "CdSe", "semiconductor_face": "(0001)", "contact": "Be", "contact_structure": "hcp", "contact_space_group": "P6_3/mmc", "spin": "none, so any magnetic order is left out", "terminating_element": null, "segregated_element": null, "method": "Periodic cells of alternating semiconductor and contact, each with two interfaces and its own orientation of the contact, which takes the strain. The learned potential PET-MAD chose each cell's endings and arrangement. Our DFT code then relaxed all but the semiconductor's middle in r²SCAN (PAW, 480 eV). A barrier joins r²SCAN's Fermi level to the bulk's HSE06 band edges through the electrostatic potential in that middle, with spin–orbit coupling in the valence edge. It is the named face's, and the interface energy is the mean of that face's and the opposite one's. The interface energy is against the bulk semiconductor and the strained contact, whose strain energy is the learned potential's, at the chemical potentials given, and against the pure element for any added atoms. A relaxation has settled once its forces are under 0.12 eV/Å and the next step promises under 0.03 eV, or once they are under 0.35 eV/Å and two steps have gained under 0.03 eV.", "check_against_measurements": {"summary": "The calculated electron barriers were compared with 84 published values, for cleanly laid metals and a few silicides on 16 semiconductors, and their difference between two semiconductors under one contact was 0.42 eV off (root mean square), or 0.38 eV without two partly finished cases. Diamond, SiC, GaN and ZnO were then set aside, as their barriers had been 0.6 to 1.2 eV off in separate checks of changing the contact, and on the other eleven it was 0.30 eV off, against 0.58 eV for predicting none, with barriers that were 0.16 eV too low on average, and nearly 0.4 eV on ZnS, ZnTe and CdTe. The difference between two contacts on one III–V crystal was worse than predicting none, and so was that between two nitrides or other such compounds on Si or Ge. On Ge, counting a later comparison, six of the seven contacts that were calculated under 0.35 eV measure 0.49 to 0.60. The ordered alloys, InAs, GaSb, AlSb, AlP, BP, BAs, BeTe, CdSe, the polar faces of CdS, compound contacts on any of these but Si and Ge, hole barriers, interface energies and the effect of changing the face are unchecked.", "properties": {"electron barrier": {"bar": "missed, with an error in a change of 0.42 eV, against a bar of 0.40 and 1.50 for predicting no change, once two partly finished cases are counted", "least_change_taken_as_resolved": "0.45 eV"}}, "failed": {"a barrier's change between two contacts on one III–V crystal": "an error in a change of 0.22 eV, against a bar of 0.40 and 0.17 for predicting no change", "a barrier's change between two nitrides or other such compounds on Si or Ge": "an error in a change of 0.36 eV, against a bar of 0.40 and 0.26 for predicting no change"}}, "notes": ["on this polar face the barrier is rough, as the potential's slope in the semiconductor's middle is followed in a straight line to the face", "every interface is clean and at 0 K; the search lets the outer 3 to 4 Å of each crystal mix, which for a reactive metal can take up most or all of the contact, as that may be only 11 Å thick", "the search is short and can miss the lowest arrangement, and the barriers have no image lowering or band bending", "the k-mesh is shifted to leave out the zone's centre, so states at a band's very edge aren't sampled; a negative barrier means that the Fermi level lies in the band, and its size is rough", "VASP supplied the band edges' small steps from the k-mesh to the true extrema, and the spin–orbit shift", "the search could add or remove outer atoms, so the element that meets the contact needn't be the one that usually ends this face"], "caution": "Some of these results are doubtful; see the notes after them.", "electron_barrier_eV": -0.2, "hole_barrier_eV": 1.62, "hse06_band_gap_eV": 1.41, "interface_energy_J_per_m2": 1.28, "values_are": "means over the cells", "cells_without_a_result": 0, "barrier_standard_error_eV": 0.1, "barrier_standard_error_is": "from the 0.14 eV by which such a contact's cells usually scatter", "chemical_potentials_against_the_elements_eV": {"Cd": -0.76, "Se": -0.76, "Be": 0.0}, "cells": [{"contact_face": "(10-10)", "contact_strains_percent": [2.1, -0.7], "area_angstrom2": 81.8, "formula": "Be127Cd35Se41", "electron_barrier_eV": -0.3, "hole_barrier_eV": 1.71, "interface_energy_J_per_m2": 1.19, "rough_electron_barrier_at_the_opposite_face_eV": -0.16, "k_mesh": [4, 4, 1], "largest_force_eV_per_angstrom": 0.102, "relaxation_settled": true, "thickest_mixed_layer_angstrom": 0.0, "contact_atoms": 127, "contact_atoms_over_3.6_angstrom_from_the_semiconductors": 95, "structure_from_the_learned_potential": {"lattice_angstrom": [[0.0, 7.528, 0.0], [-10.865, -3.764, 0.0], [5.143, -1.12, 40.087]], "species": ["Be", "Be", "Be", "Be", "Be", "Be", "Be", "Be", "Be", "Be", "Be", "Be", "Be", "Be", "Be", "Be", "Be", "Be", "Be", "Be", "Be", "Be", "Be", "Be", "Be", "Be", "Be", "Be", "Be", "Be", "Be", "Be", "Be", "Be", "Be", "Be", "Be", "Be", "Be", "Be", "Be", "Be", "Se", "Se", "Se", "Se", "Se", "Cd", "Cd", "Cd", "Cd", "Cd", "Se", "Se", "Se", "Se", "Se", "Cd", "Cd", "Cd", "Cd", "Cd", "Se", "Se", "Se", "Se", "Se", "Cd", "Cd", "Cd", "Cd", "Cd", "Se", "Se", "Se", "Se", "Se", "Cd", "Cd", "Cd", "Cd", "Cd", "Se", "Se", "Se", "Se", "Se", "Cd", "Cd", "Cd", "Cd", "Cd", "Se", "Se", "Se", "Se", "Se", "Cd", "Cd", "Cd", "Cd", "Cd", "Se", "Se", "Se", "Se", "Se", "Cd", "Cd", "Cd", "Cd", "Cd", "Se", "Se", "Se", "Se", "Se", "Se", "Be", "Be", "Be", "Be", "Be", "Be", "Be", "Be", "Be", "Be", "Be", "Be", "Be", "Be", "Be", "Be", "Be", "Be", "Be", "Be", "Be", "Be", "Be", "Be", "Be", "Be", "Be", "Be", "Be", "Be", "Be", "Be", "Be", "Be", "Be", "Be", "Be", "Be", "Be", "Be", "Be", "Be", "Be", "Be", "Be", "Be", "Be", "Be", "Be", "Be", "Be", "Be", "Be", "Be", "Be", "Be", "Be", "Be", "Be", "Be", "Be", "Be", "Be", "Be", "Be", "Be", "Be", "Be", "Be", "Be", "Be", "Be", "Be", "Be", "Be", "Be", "Be", "Be", "Be", "Be", "Be", "Be", "Be", "Be", "Be"], "cartesian_positions_angstrom": [[-1.415, 2.396, -18.161], [-2.505, 5.78, -18.139], [-3.584, 1.638, -18.126], [-11.15, 2.779, -18.159], [-10.055, -0.611, -18.116], [-4.669, 5.03, -18.076], [-6.818, 4.265, -18.06], [-7.914, 0.151, -18.075], [-8.986, 3.541, -18.101], [-5.764, 0.901, -18.062], [-10.642, -2.709, -17.566], [-4.093, -0.422, -17.506], [-0.853, 4.468, -17.577], [-1.928, 0.352, -17.579], [-3.014, 3.709, -17.443], [-8.458, -1.922, -17.44], [-6.298, -1.178, -17.359], [-7.41, 2.215, -17.423], [-9.559, 1.466, -17.405], [-5.162, 2.962, -17.418], [-11.187, -1.006, -16.341], [-3.543, 5.402, -16.066], [-1.383, 6.177, -16.336], [-4.647, 1.237, -16.136], [-10.097, 3.179, -16.153], [-2.477, 2.0, -16.162], [-5.715, 4.643, -16.1], [-9.027, -0.232, -16.042], [-7.922, 3.934, -16.105], [-6.861, 0.541, -16.093], [-1.844, 4.081, -15.584], [-2.978, -0.05, -15.617], [-0.861, 0.7, -15.593], [-5.169, -0.793, -15.496], [-9.623, -2.31, -15.588], [-10.749, 1.075, -15.55], [-4.106, 3.278, -15.29], [-6.283, 2.593, -15.583], [-8.485, 1.886, -15.275], [-7.336, -1.523, -15.299], [-0.209, 2.857, -14.38], [-1.71, 5.982, -14.396], [-4.285, 2.725, -13.05], [-8.573, 2.36, -13.011], [-6.581, -1.286, -13.119], [-2.143, 6.299, -12.363], [0.006, 2.504, -12.316], [-4.44, 0.179, -12.258], [-10.618, 3.635, -11.898], [-6.506, 3.787, -12.062], [-8.542, 0.008, -11.842], [-2.295, 3.724, -11.641], [-4.385, 0.035, -9.506], [-10.823, 3.743, -9.251], [-6.517, 3.79, -9.404], [-8.63, 0.011, -9.229], [-2.211, 3.76, -9.057], [-10.818, -1.265, -8.401], [-6.442, -1.258, -8.403], [-8.638, 2.534, -8.384], [-2.228, 6.359, -8.422], [-4.434, 2.453, -8.397], [-10.865, -1.255, -5.757], [-6.519, -1.255, -5.757], [-8.692, 2.509, -5.757], [-2.173, 6.273, -5.757], [-4.346, 2.509, -5.757], [-8.692, 0.0, -4.877], [-4.346, 0.0, -4.877], [-6.519, 3.764, -4.877], [0.0, 0.0, -4.877], [-2.173, 3.764, -4.877], [-8.692, 0.0, -2.212], [-4.346, 0.0, -2.212], [-6.519, 3.764, -2.212], [0.0, 0.0, -2.212], [-2.173, 3.764, -2.212], [-10.865, -1.255, -1.332], [-6.519, -1.255, -1.332], [-8.692, 2.509, -1.332], [-2.173, 6.273, -1.332], [-4.346, 2.509, -1.332], [-10.865, -1.255, 1.332], [-6.519, -1.255, 1.332], [-8.692, 2.509, 1.332], [-2.173, 6.273, 1.332], [-4.346, 2.509, 1.332], [-8.692, 0.0, 2.212], [-4.346, 0.0, 2.212], [-6.519, 3.764, 2.212], [0.0, 0.0, 2.212], [-2.173, 3.764, 2.212], [-8.692, 0.0, 4.877], [-4.346, 0.0, 4.877], [-6.519, 3.764, 4.877], [0.0, 0.0, 4.877], [-2.173, 3.764, 4.877], [-10.865, -1.255, 5.757], [-6.519, -1.255, 5.757], [-8.692, 2.509, 5.757], [-2.173, 6.273, 5.757], [-4.346, 2.509, 5.757], [-10.865, -1.287, 8.428], [-6.557, -1.285, 8.394], [-8.587, 2.611, 8.429], [-2.096, 6.297, 8.467], [-4.464, 2.465, 8.498], [-4.362, -0.107, 9.286], [-8.713, 0.085, 9.009], [-2.245, 3.727, 9.078], [0.104, -0.002, 9.433], [-6.483, 3.888, 9.683], [-4.997, 5.666, 11.572], [-8.894, 4.313, 11.611], [-8.084, 0.483, 11.743], [-1.656, 3.469, 11.747], [-4.884, 1.917, 12.108], [-1.733, -0.407, 12.109], [-2.959, 5.151, 12.444], [-2.665, 1.579, 12.49], [-5.889, -0.042, 12.556], [-8.583, 2.504, 12.799], [-8.778, -1.322, 12.83], [-4.934, 5.766, 13.918], [-1.7, 3.166, 14.014], [-9.243, 4.309, 14.034], [-0.605, 7.278, 14.054], [-5.996, 1.695, 14.114], [-3.906, 2.412, 14.144], [-2.72, 6.586, 14.142], [-8.192, 0.828, 14.121], [0.517, 3.886, 14.213], [-7.137, 5.049, 14.25], [-9.808, 2.189, 14.746], [-0.048, 1.842, 14.748], [-6.512, -0.424, 14.785], [-3.31, 4.523, 14.781], [-7.66, 2.96, 14.794], [-4.402, 0.309, 14.813], [-2.237, 1.15, 14.808], [-1.122, 5.225, 14.827], [-5.48, 3.766, 14.832], [-8.749, -1.195, 14.882], [0.493, 7.68, 16.049], [-1.687, 6.93, 16.042], [-4.939, 2.029, 16.052], [-0.63, 3.52, 16.075], [-5.988, 5.431, 16.106], [-3.863, 6.183, 16.124], [-7.105, 1.265, 16.108], [-2.778, 2.82, 16.12], [-8.214, 4.638, 16.144], [-9.276, 0.526, 16.131], [-6.558, 3.36, 16.734], [-5.462, -0.037, 16.758], [-8.746, 2.585, 16.734], [-7.634, -0.808, 16.724], [-0.055, 5.599, 16.739], [-9.856, -1.545, 16.735], [-2.222, 4.872, 16.754], [-1.155, 1.474, 16.741], [-4.394, 4.117, 16.756], [-3.303, 0.73, 16.749], [-6.014, 1.657, 18.059], [-4.938, 5.797, 18.087], [-8.209, 0.892, 18.066], [-7.113, 5.042, 18.094], [0.478, 3.912, 18.097], [-9.299, 4.281, 18.062], [-1.678, 3.168, 18.078], [-0.609, 7.303, 18.06], [-3.856, 2.416, 18.075], [-2.755, 6.56, 18.076], [-7.656, 2.971, 18.664], [-6.562, -0.413, 18.674], [-9.841, 2.216, 18.684], [-8.756, -1.173, 18.68], [-1.138, 5.235, 18.729], [-0.059, 1.842, 18.699], [-3.302, 4.487, 18.703], [-2.225, 1.102, 18.712], [-5.48, 3.729, 18.693], [-4.384, 0.339, 18.703], [-7.116, 1.275, 20.003], [-6.021, 5.423, 20.016], [-9.305, 0.522, 20.027], [-8.218, 4.663, 20.006], [-0.604, 3.531, 20.041], [0.477, 7.676, 20.027], [-2.762, 2.788, 20.046], [-1.688, 6.93, 20.037], [-4.93, 2.035, 20.005], [-3.839, 6.177, 20.043], [-8.748, 2.601, 20.604], [-7.661, -0.792, 20.601], [-0.055, 5.606, 20.671], [-9.832, -1.542, 20.668], [-2.225, 4.861, 20.701], [-1.14, 1.468, 20.657], [-4.397, 4.097, 20.621], [-3.317, 0.716, 20.682], [-6.572, 3.349, 20.591], [-5.478, -0.036, 20.619]]}, "structure_relaxed_in_r2scan": {"lattice_angstrom": [[0.0, 7.528, 0.0], [-10.865, -3.764, 0.0], [5.15, -1.117, 40.051]], "species": ["Be", "Be", "Be", "Be", "Be", "Be", "Be", "Be", "Be", "Be", "Be", "Be", "Be", "Be", "Be", "Be", "Be", "Be", "Be", "Be", "Be", "Be", "Be", "Be", "Be", "Be", "Be", "Be", "Be", "Be", "Be", "Be", "Be", "Be", "Be", "Be", "Be", "Be", "Be", "Be", "Be", "Be", "Se", "Se", "Se", "Se", "Se", "Cd", "Cd", "Cd", "Cd", "Cd", "Se", "Se", "Se", "Se", "Se", "Cd", "Cd", "Cd", "Cd", "Cd", "Se", "Se", "Se", "Se", "Se", "Cd", "Cd", "Cd", "Cd", "Cd", "Se", "Se", "Se", "Se", "Se", "Cd", "Cd", "Cd", "Cd", "Cd", "Se", "Se", "Se", "Se", "Se", "Cd", "Cd", "Cd", "Cd", "Cd", "Se", "Se", "Se", "Se", "Se", "Cd", "Cd", "Cd", "Cd", "Cd", "Se", "Se", "Se", "Se", "Se", "Cd", "Cd", "Cd", "Cd", "Cd", "Se", "Se", "Se", "Se", "Se", "Se", "Be", "Be", "Be", "Be", "Be", "Be", "Be", "Be", "Be", "Be", "Be", "Be", "Be", "Be", "Be", "Be", "Be", "Be", "Be", "Be", "Be", "Be", "Be", "Be", "Be", "Be", "Be", "Be", "Be", "Be", "Be", "Be", "Be", "Be", "Be", "Be", "Be", "Be", "Be", "Be", "Be", "Be", "Be", "Be", "Be", "Be", "Be", "Be", "Be", "Be", "Be", "Be", "Be", "Be", "Be", "Be", "Be", "Be", "Be", "Be", "Be", "Be", "Be", "Be", "Be", "Be", "Be", "Be", "Be", "Be", "Be", "Be", "Be", "Be", "Be", "Be", "Be", "Be", "Be", "Be", "Be", "Be", "Be", "Be", "Be"], "cartesian_positions_angstrom": [[-1.418, 2.388, -18.149], [-2.51, 5.784, -18.127], [-3.592, 1.631, -18.107], [-11.157, 2.783, -18.14], [-10.056, -0.613, -18.105], [-4.673, 5.028, -18.071], [-6.82, 4.267, -18.047], [-7.914, 0.152, -18.066], [-8.986, 3.547, -18.085], [-5.766, 0.903, -18.047], [-10.643, -2.698, -17.581], [-4.106, -0.428, -17.511], [-0.857, 4.47, -17.591], [-1.94, 0.341, -17.592], [-3.028, 3.702, -17.452], [-8.452, -1.919, -17.455], [-6.308, -1.18, -17.384], [-7.41, 2.212, -17.438], [-9.554, 1.47, -17.426], [-5.17, 2.96, -17.428], [-11.189, -1.016, -16.35], [-3.539, 5.4, -16.066], [-1.391, 6.189, -16.338], [-4.646, 1.238, -16.139], [-10.094, 3.174, -16.153], [-2.479, 2.002, -16.157], [-5.715, 4.636, -16.116], [-9.032, -0.226, -16.051], [-7.924, 3.932, -16.12], [-6.866, 0.544, -16.105], [-1.85, 4.079, -15.637], [-2.985, -0.047, -15.642], [-0.864, 0.698, -15.627], [-5.184, -0.798, -15.517], [-9.61, -2.313, -15.617], [-10.752, 1.071, -15.596], [-4.095, 3.29, -15.321], [-6.292, 2.586, -15.604], [-8.49, 1.89, -15.299], [-7.353, -1.531, -15.355], [-0.239, 2.919, -14.416], [-1.728, 5.905, -14.428], [-4.284, 2.705, -13.026], [-8.568, 2.379, -12.982], [-6.561, -1.281, -13.114], [-2.118, 6.303, -12.396], [0.006, 2.512, -12.364], [-4.43, 0.161, -12.258], [-10.612, 3.654, -11.912], [-6.49, 3.796, -12.066], [-8.533, 0.016, -11.868], [-2.288, 3.734, -11.665], [-4.373, 0.028, -9.477], [-10.823, 3.746, -9.24], [-6.516, 3.789, -9.378], [-8.633, 0.003, -9.224], [-2.208, 3.759, -9.056], [-10.82, -1.263, -8.421], [-6.441, -1.258, -8.418], [-8.638, 2.526, -8.403], [-2.221, 6.353, -8.442], [-4.43, 2.455, -8.415], [-10.865, -1.255, -5.757], [-6.519, -1.255, -5.757], [-8.692, 2.509, -5.757], [-2.173, 6.273, -5.757], [-4.346, 2.509, -5.757], [-8.692, 0.0, -4.877], [-4.346, 0.0, -4.877], [-6.519, 3.764, -4.877], [0.0, 0.0, -4.877], [-2.173, 3.764, -4.877], [-8.692, 0.0, -2.212], [-4.346, 0.0, -2.212], [-6.519, 3.764, -2.212], [0.0, 0.0, -2.212], [-2.173, 3.764, -2.212], [-10.865, -1.255, -1.332], [-6.519, -1.255, -1.332], [-8.692, 2.509, -1.332], [-2.173, 6.273, -1.332], [-4.346, 2.509, -1.332], [-10.865, -1.255, 1.332], [-6.519, -1.255, 1.332], [-8.692, 2.509, 1.332], [-2.173, 6.273, 1.332], [-4.346, 2.509, 1.332], [-8.692, 0.0, 2.212], [-4.346, 0.0, 2.212], [-6.519, 3.764, 2.212], [0.0, 0.0, 2.212], [-2.173, 3.764, 2.212], [-8.692, 0.0, 4.877], [-4.346, 0.0, 4.877], [-6.519, 3.764, 4.877], [0.0, 0.0, 4.877], [-2.173, 3.764, 4.877], [-10.865, -1.255, 5.757], [-6.519, -1.255, 5.757], [-8.692, 2.509, 5.757], [-2.173, 6.273, 5.757], [-4.346, 2.509, 5.757], [-10.885, -1.311, 8.416], [-6.569, -1.27, 8.384], [-8.62, 2.626, 8.432], [-2.118, 6.295, 8.435], [-4.48, 2.458, 8.47], [-4.363, -0.104, 9.369], [-8.743, 0.084, 9.013], [-2.264, 3.725, 9.104], [0.062, -0.015, 9.551], [-6.479, 3.897, 9.719], [-4.937, 5.657, 11.552], [-8.812, 4.332, 11.625], [-8.053, 0.492, 11.744], [-1.647, 3.43, 11.738], [-4.864, 1.89, 12.063], [-1.658, -0.424, 12.035], [-2.893, 5.127, 12.492], [-2.651, 1.524, 12.531], [-5.838, -0.049, 12.582], [-8.545, 2.524, 12.827], [-8.691, -1.3, 12.868], [-4.927, 5.771, 13.97], [-1.709, 3.167, 14.032], [-9.258, 4.31, 14.084], [-0.623, 7.298, 14.05], [-6.004, 1.705, 14.119], [-3.903, 2.421, 14.16], [-2.741, 6.591, 14.186], [-8.194, 0.84, 14.168], [0.507, 3.894, 14.236], [-7.131, 5.034, 14.276], [-9.819, 2.196, 14.728], [-0.072, 1.848, 14.745], [-6.519, -0.435, 14.754], [-3.314, 4.526, 14.755], [-7.65, 2.962, 14.789], [-4.408, 0.302, 14.808], [-2.247, 1.153, 14.798], [-1.139, 5.221, 14.817], [-5.471, 3.777, 14.832], [-8.75, -1.195, 14.895], [0.48, 7.678, 16.034], [-1.69, 6.933, 16.045], [-4.94, 2.031, 16.052], [-0.626, 3.528, 16.091], [-5.998, 5.433, 16.125], [-3.872, 6.178, 16.136], [-7.099, 1.266, 16.096], [-2.775, 2.825, 16.107], [-8.21, 4.641, 16.143], [-9.287, 0.528, 16.138], [-6.549, 3.363, 16.704], [-5.462, -0.035, 16.73], [-8.751, 2.584, 16.702], [-7.644, -0.812, 16.706], [-0.069, 5.594, 16.706], [-9.862, -1.545, 16.705], [-2.218, 4.883, 16.72], [-1.157, 1.482, 16.719], [-4.412, 4.11, 16.73], [-3.317, 0.728, 16.719], [-6.018, 1.656, 18.04], [-4.939, 5.799, 18.069], [-8.196, 0.898, 18.039], [-7.113, 5.043, 18.074], [0.476, 3.91, 18.069], [-9.302, 4.284, 18.034], [-1.686, 3.17, 18.06], [-0.606, 7.306, 18.034], [-3.854, 2.424, 18.054], [-2.761, 6.561, 18.057], [-7.663, 2.968, 18.637], [-6.569, -0.413, 18.654], [-9.837, 2.216, 18.654], [-8.752, -1.172, 18.664], [-1.144, 5.235, 18.704], [-0.068, 1.841, 18.679], [-3.31, 4.49, 18.666], [-2.224, 1.106, 18.678], [-5.48, 3.733, 18.676], [-4.387, 0.343, 18.684], [-7.118, 1.277, 19.975], [-6.025, 5.423, 19.996], [-9.309, 0.517, 20.003], [-8.215, 4.665, 19.987], [-0.599, 3.534, 20.021], [0.48, 7.673, 19.998], [-2.761, 2.795, 20.015], [-1.688, 6.934, 20.01], [-4.927, 2.043, 19.996], [-3.836, 6.181, 20.02], [-8.753, 2.591, 20.582], [-7.67, -0.794, 20.592], [-0.064, 5.606, 20.64], [-9.834, -1.546, 20.642], [-2.217, 4.863, 20.666], [-1.14, 1.468, 20.634], [-4.396, 4.108, 20.597], [-3.312, 0.722, 20.649], [-6.57, 3.353, 20.561], [-5.472, -0.028, 20.601]]}}, {"contact_face": "(0001)", "contact_strains_percent": [1.6, 1.6], "area_angstrom2": 114.5, "formula": "Be188Cd48Se56", "electron_barrier_eV": -0.11, "hole_barrier_eV": 1.52, "interface_energy_J_per_m2": 1.37, "rough_electron_barrier_at_the_opposite_face_eV": -0.37, "k_mesh": [4, 4, 1], "largest_force_eV_per_angstrom": 0.091, "relaxation_settled": true, "thickest_mixed_layer_angstrom": 1.0, "contact_atoms": 188, "contact_atoms_over_3.6_angstrom_from_the_semiconductors": 130, "structure_from_the_learned_potential": {"lattice_angstrom": [[-2.173, 11.292, 0.0], [-8.692, -7.528, 0.0], [-5.073, 0.582, 39.904]], "species": ["Be", "Be", "Be", "Be", "Be", "Be", "Be", "Be", "Be", "Be", "Be", "Be", "Be", "Be", "Be", "Be", "Be", "Be", "Be", "Be", "Be", "Be", "Be", "Be", "Be", "Be", "Be", "Be", "Be", "Be", "Be", "Be", "Be", "Be", "Be", "Be", "Be", "Be", "Be", "Be", "Be", "Be", "Be", "Be", "Be", "Be", "Be", "Be", "Be", "Se", "Se", "Se", "Se", "Se", "Cd", "Cd", "Cd", "Cd", "Cd", "Cd", "Be", "Se", "Se", "Se", "Se", "Se", "Se", "Se", "Cd", "Cd", "Cd", "Cd", "Cd", "Cd", "Cd", "Se", "Se", "Se", "Se", "Se", "Se", "Se", "Cd", "Cd", "Cd", "Cd", "Cd", "Cd", "Cd", "Se", "Se", "Se", "Se", "Se", "Se", "Se", "Cd", "Cd", "Cd", "Cd", "Cd", "Cd", "Cd", "Se", "Se", "Se", "Se", "Se", "Se", "Se", "Cd", "Cd", "Cd", "Cd", "Cd", "Cd", "Cd", "Se", "Se", "Se", "Se", "Se", "Se", "Se", "Cd", "Cd", "Cd", "Cd", "Cd", "Cd", "Cd", "Se", "Se", "Se", "Se", "Se", "Se", "Se", "Cd", "Cd", "Cd", "Cd", "Cd", "Cd", "Cd", "Se", "Se", "Se", "Se", "Se", "Se", "Se", "Se", "Se", "Be", "Be", "Be", "Be", "Be", "Be", "Be", "Be", "Be", "Be", "Be", "Be", "Be", "Be", "Be", "Be", "Be", "Be", "Be", "Be", "Be", "Be", "Be", "Be", "Be", "Be", "Be", "Be", "Be", "Be", "Be", "Be", "Be", "Be", "Be", "Be", "Be", "Be", "Be", "Be", "Be", "Be", "Be", "Be", "Be", "Be", "Be", "Be", "Be", "Be", "Be", "Be", "Be", "Be", "Be", "Be", "Be", "Be", "Be", "Be", "Be", "Be", "Be", "Be", "Be", "Be", "Be", "Be", "Be", "Be", "Be", "Be", "Be", "Be", "Be", "Be", "Be", "Be", "Be", "Be", "Be", "Be", "Be", "Be", "Be", "Be", "Be", "Be", "Be", "Be", "Be", "Be", "Be", "Be", "Be", "Be", "Be", "Be", "Be", "Be", "Be", "Be", "Be", "Be", "Be", "Be", "Be", "Be", "Be", "Be", "Be", "Be", "Be", "Be", "Be", "Be", "Be", "Be", "Be", "Be", "Be", "Be", "Be", "Be", "Be", "Be", "Be", "Be", "Be", "Be", "Be", "Be", "Be", "Be", "Be", "Be", "Be", "Be"], "cartesian_positions_angstrom": [[-5.968, 4.876, -16.011], [-3.816, 4.132, -15.983], [-4.249, 6.355, -15.979], [-4.665, -1.949, -15.96], [-9.058, -0.431, -15.949], [-6.391, 7.113, -15.953], [-1.211, 1.075, -15.915], [-8.602, -2.676, -15.936], [-6.422, -3.412, -15.934], [-5.544, 2.623, -15.923], [-2.092, 5.612, -15.927], [-2.942, 10.143, -15.905], [-7.285, 1.097, -15.919], [-9.915, 4.11, -15.901], [-8.153, 5.604, -15.914], [-2.519, 7.895, -15.915], [-5.118, 0.348, -15.912], [-7.728, 3.37, -15.901], [-4.675, 8.632, -15.906], [-6.857, -1.174, -15.897], [-2.878, -0.414, -15.898], [-3.365, 1.844, -15.891], [-9.523, 1.895, -15.883], [-1.649, 3.344, -15.873], [-8.18, -4.972, -15.824], [-8.626, 0.816, -14.262], [-4.256, -0.743, -14.264], [-5.117, 3.922, -14.223], [-7.189, 4.629, -14.238], [-3.851, 7.559, -14.237], [-3.035, 3.159, -14.218], [-5.498, -4.4, -14.22], [-1.683, 6.864, -14.203], [-5.916, -2.16, -14.162], [-6.809, 2.371, -14.128], [-5.556, 6.122, -14.143], [-1.289, 4.634, -14.121], [-3.829, -2.969, -14.115], [-8.944, 3.054, -14.094], [-0.786, 2.365, -14.095], [-3.382, 5.372, -14.101], [-4.721, 1.63, -14.096], [-8.138, -1.359, -14.089], [-7.669, -3.681, -14.09], [-2.64, 0.828, -14.072], [-6.422, 0.073, -14.074], [-7.19, -5.852, -14.07], [-2.177, -1.487, -14.026], [-2.022, 9.014, -14.027], [-8.653, -2.665, -12.328], [-6.04, 1.35, -12.264], [-9.133, 4.243, -12.242], [-1.639, 1.56, -12.222], [-3.117, 9.502, -12.156], [-8.982, 0.26, -11.948], [-5.99, -3.776, -11.928], [-3.808, -0.65, -11.918], [-6.31, 4.209, -11.883], [-4.361, 6.841, -11.892], [-2.815, 4.088, -11.837], [-0.212, 0.107, -11.334], [-4.288, -0.104, -9.388], [-8.717, 0.062, -9.364], [-6.465, -3.777, -9.359], [-4.395, 7.447, -9.326], [-6.457, 3.768, -9.295], [-2.242, 3.849, -9.268], [-0.05, 0.049, -9.162], [-8.721, -4.925, -8.417], [-2.176, 6.338, -8.371], [-6.517, -1.252, -8.433], [-8.677, 2.56, -8.407], [-2.184, -1.338, -8.369], [-4.316, 2.433, -8.402], [-6.528, 6.234, -8.346], [-8.692, -5.018, -5.757], [-2.173, 6.273, -5.757], [-6.519, -1.255, -5.757], [-8.692, 2.509, -5.757], [-2.173, -1.255, -5.757], [-4.346, 2.509, -5.757], [-6.519, 6.273, -5.757], [-6.519, -3.764, -4.877], [-8.692, 0.0, -4.877], [-4.346, 0.0, -4.877], [-6.519, 3.764, -4.877], [0.0, 0.0, -4.877], [-2.173, 3.764, -4.877], [-4.346, 7.528, -4.877], [-6.519, -3.764, -2.212], [-8.692, 0.0, -2.212], [-4.346, 0.0, -2.212], [-6.519, 3.764, -2.212], [0.0, 0.0, -2.212], [-2.173, 3.764, -2.212], [-4.346, 7.528, -2.212], [-8.692, -5.018, -1.332], [-2.173, 6.273, -1.332], [-6.519, -1.255, -1.332], [-8.692, 2.509, -1.332], [-2.173, -1.255, -1.332], [-4.346, 2.509, -1.332], [-6.519, 6.273, -1.332], [-8.692, -5.018, 1.332], [-2.173, 6.273, 1.332], [-6.519, -1.255, 1.332], [-8.692, 2.509, 1.332], [-2.173, -1.255, 1.332], [-4.346, 2.509, 1.332], [-6.519, 6.273, 1.332], [-6.519, -3.764, 2.212], [-8.692, 0.0, 2.212], [-4.346, 0.0, 2.212], [-6.519, 3.764, 2.212], [0.0, 0.0, 2.212], [-2.173, 3.764, 2.212], [-4.346, 7.528, 2.212], [-6.519, -3.764, 4.877], [-8.692, 0.0, 4.877], [-4.346, 0.0, 4.877], [-6.519, 3.764, 4.877], [0.0, 0.0, 4.877], [-2.173, 3.764, 4.877], [-4.346, 7.528, 4.877], [-8.692, -5.018, 5.757], [-2.173, 6.273, 5.757], [-6.519, -1.255, 5.757], [-8.692, 2.509, 5.757], [-2.173, -1.255, 5.757], [-4.346, 2.509, 5.757], [-6.519, 6.273, 5.757], [-8.736, -4.886, 8.44], [-2.161, 6.337, 8.447], [-6.47, -1.251, 8.478], [-8.713, 2.514, 8.452], [-2.069, -1.31, 8.415], [-4.365, 2.37, 8.43], [-6.512, 6.217, 8.382], [0.012, 0.12, 9.176], [-6.489, 3.706, 9.213], [-2.31, 3.838, 9.249], [-6.465, -3.779, 9.245], [-4.22, -0.139, 9.374], [-4.393, 7.488, 9.329], [-8.637, 0.011, 9.451], [-1.987, 9.007, 11.75], [-9.525, -1.922, 11.82], [-3.194, 3.2, 11.851], [-6.687, 4.102, 11.887], [-7.214, 0.587, 11.899], [-8.898, -6.328, 11.94], [-6.11, -3.78, 11.929], [-4.822, 7.163, 11.975], [-3.478, -0.74, 11.99], [-6.712, 6.151, 12.804], [-3.982, 9.104, 12.827], [-4.227, -2.676, 12.886], [-1.794, 7.122, 13.092], [-4.903, 3.692, 13.111], [-7.478, -4.997, 13.126], [-2.348, 4.737, 13.155], [-6.864, 2.328, 13.17], [-8.167, -0.929, 13.177], [-8.948, 1.266, 13.189], [-10.63, 3.134, 13.197], [-1.936, 0.26, 13.22], [-1.604, 2.517, 13.236], [-1.096, -0.862, 14.951], [-9.305, -0.052, 14.948], [-3.666, 2.17, 14.962], [-6.751, -3.067, 14.973], [-4.535, -3.837, 14.982], [-8.017, 3.68, 14.983], [-8.841, -2.299, 15.007], [-4.534, 6.686, 14.979], [-6.244, 5.204, 14.999], [-5.424, 0.69, 15.006], [-2.364, 5.976, 15.025], [-5.824, 2.937, 15.032], [-4.964, -1.6, 15.012], [-7.991, -6.82, 15.026], [-2.816, 8.178, 15.019], [-2.849, -2.354, 15.018], [-8.48, -4.606, 15.035], [-6.277, -5.35, 15.028], [-9.732, 2.23, 15.057], [-4.081, 4.455, 15.049], [-7.593, 1.476, 15.084], [-3.277, -0.061, 15.069], [-1.54, 1.413, 15.079], [-1.907, 3.711, 15.08], [-7.127, -0.863, 15.106], [-7.147, -4.346, 16.845], [-8.887, -5.849, 16.82], [-8.888, 4.694, 16.822], [-1.942, 0.171, 16.854], [-10.632, 3.191, 16.855], [-8.459, 2.455, 16.847], [-3.671, -1.339, 16.817], [-3.676, 9.2, 16.82], [-10.197, 0.94, 16.816], [-8.011, 0.176, 16.837], [-5.414, -2.846, 16.815], [-5.417, 7.696, 16.805], [-3.238, 6.953, 16.827], [-9.743, -1.318, 16.809], [-7.57, -2.085, 16.872], [-7.146, 6.197, 16.834], [-4.974, 5.443, 16.826], [-2.804, 4.71, 16.851], [-9.302, -3.573, 16.824], [-6.706, 3.948, 16.811], [-4.533, 3.188, 16.854], [-2.377, 2.441, 16.844], [-6.271, 1.692, 16.85], [-4.107, 0.947, 16.822], [-5.837, -0.581, 16.827], [-6.276, -5.345, 18.632], [-8.015, -6.849, 18.625], [-8.015, 3.693, 18.617], [-1.066, -0.831, 18.627], [-9.755, 2.184, 18.633], [-7.581, 1.434, 18.635], [-2.806, -2.335, 18.621], [-2.803, 8.206, 18.627], [-9.322, -0.071, 18.616], [-7.145, -0.824, 18.643], [-4.54, -3.841, 18.623], [-4.539, 6.701, 18.607], [-2.367, 5.953, 18.63], [-8.886, -2.33, 18.623], [-6.709, -3.087, 18.619], [-6.275, 5.194, 18.632], [-4.106, 4.443, 18.637], [-1.935, 3.692, 18.633], [-8.452, -4.594, 18.625], [-5.842, 2.94, 18.638], [-3.673, 2.183, 18.623], [-1.499, 1.429, 18.632], [-5.411, 0.678, 18.631], [-3.241, -0.078, 18.63], [-4.974, -1.583, 18.627], [-7.145, -4.341, 20.4], [-8.887, -5.848, 20.396], [-8.885, 4.69, 20.4], [-1.934, 0.17, 20.42], [-10.627, 3.182, 20.413], [-8.454, 2.431, 20.421], [-3.67, -1.331, 20.415], [-3.672, 9.207, 20.411], [-10.193, 0.926, 20.408], [-8.016, 0.176, 20.416], [-5.404, -2.833, 20.406], [-5.405, 7.701, 20.402], [-3.238, 6.951, 20.422], [-9.758, -1.328, 20.4], [-7.581, -2.079, 20.417], [-7.143, 6.196, 20.412], [-4.972, 5.447, 20.408], [-2.804, 4.695, 20.414], [-9.322, -3.587, 20.402], [-6.71, 3.937, 20.415], [-4.54, 3.185, 20.429], [-2.37, 2.433, 20.412], [-6.277, 1.679, 20.421], [-4.106, 0.927, 20.415], [-5.84, -0.575, 20.42], [-6.278, -5.346, 22.178], [-8.014, -6.856, 22.174], [-8.01, 3.68, 22.183], [-1.066, -0.83, 22.21], [-9.754, 2.18, 22.211], [-7.578, 1.429, 22.202], [-2.809, -2.329, 22.19], [-2.803, 8.204, 22.212], [-9.315, -0.073, 22.185], [-7.142, -0.828, 22.206], [-4.546, -3.84, 22.185], [-4.548, 6.693, 22.205], [-2.365, 5.941, 22.198], [-8.88, -2.335, 22.188], [-6.708, -3.079, 22.17], [-6.281, 5.188, 22.201], [-4.109, 4.432, 22.208], [-1.93, 3.686, 22.181], [-8.449, -4.591, 22.169], [-5.849, 2.932, 22.22], [-3.672, 2.177, 22.209], [-1.507, 1.43, 22.182], [-5.409, 0.679, 22.236], [-3.242, -0.072, 22.205], [-4.978, -1.578, 22.206]]}, "structure_relaxed_in_r2scan": {"lattice_angstrom": [[-2.173, 11.292, 0.0], [-8.692, -7.528, 0.0], [-5.067, 0.593, 39.888]], "species": ["Be", "Be", "Be", "Be", "Be", "Be", "Be", "Be", "Be", "Be", "Be", "Be", "Be", "Be", "Be", "Be", "Be", "Be", "Be", "Be", "Be", "Be", "Be", "Be", "Be", "Be", "Be", "Be", "Be", "Be", "Be", "Be", "Be", "Be", "Be", "Be", "Be", "Be", "Be", "Be", "Be", "Be", "Be", "Be", "Be", "Be", "Be", "Be", "Be", "Se", "Se", "Se", "Se", "Se", "Cd", "Cd", "Cd", "Cd", "Cd", "Cd", "Be", "Se", "Se", "Se", "Se", "Se", "Se", "Se", "Cd", "Cd", "Cd", "Cd", "Cd", "Cd", "Cd", "Se", "Se", "Se", "Se", "Se", "Se", "Se", "Cd", "Cd", "Cd", "Cd", "Cd", "Cd", "Cd", "Se", "Se", "Se", "Se", "Se", "Se", "Se", "Cd", "Cd", "Cd", "Cd", "Cd", "Cd", "Cd", "Se", "Se", "Se", "Se", "Se", "Se", "Se", "Cd", "Cd", "Cd", "Cd", "Cd", "Cd", "Cd", "Se", "Se", "Se", "Se", "Se", "Se", "Se", "Cd", "Cd", "Cd", "Cd", "Cd", "Cd", "Cd", "Se", "Se", "Se", "Se", "Se", "Se", "Se", "Cd", "Cd", "Cd", "Cd", "Cd", "Cd", "Cd", "Se", "Se", "Se", "Se", "Se", "Se", "Se", "Se", "Se", "Be", "Be", "Be", "Be", "Be", "Be", "Be", "Be", "Be", "Be", "Be", "Be", "Be", "Be", "Be", "Be", "Be", "Be", "Be", "Be", "Be", "Be", "Be", "Be", "Be", "Be", "Be", "Be", "Be", "Be", "Be", "Be", "Be", "Be", "Be", "Be", "Be", "Be", "Be", "Be", "Be", "Be", "Be", "Be", "Be", "Be", "Be", "Be", "Be", "Be", "Be", "Be", "Be", "Be", "Be", "Be", "Be", "Be", "Be", "Be", "Be", "Be", "Be", "Be", "Be", "Be", "Be", "Be", "Be", "Be", "Be", "Be", "Be", "Be", "Be", "Be", "Be", "Be", "Be", "Be", "Be", "Be", "Be", "Be", "Be", "Be", "Be", "Be", "Be", "Be", "Be", "Be", "Be", "Be", "Be", "Be", "Be", "Be", "Be", "Be", "Be", "Be", "Be", "Be", "Be", "Be", "Be", "Be", "Be", "Be", "Be", "Be", "Be", "Be", "Be", "Be", "Be", "Be", "Be", "Be", "Be", "Be", "Be", "Be", "Be", "Be", "Be", "Be", "Be", "Be", "Be", "Be", "Be", "Be", "Be", "Be", "Be", "Be"], "cartesian_positions_angstrom": [[-5.979, 4.876, -15.998], [-3.804, 4.121, -15.98], [-4.246, 6.354, -15.977], [-4.65, -1.958, -15.947], [-9.077, -0.427, -15.939], [-6.388, 7.118, -15.942], [-1.221, 1.075, -15.896], [-8.603, -2.696, -15.927], [-6.437, -3.416, -15.927], [-5.543, 2.608, -15.913], [-2.094, 5.611, -15.922], [-2.955, 10.133, -15.888], [-7.285, 1.096, -15.904], [-9.913, 4.11, -15.878], [-8.158, 5.591, -15.915], [-2.526, 7.892, -15.916], [-5.12, 0.35, -15.895], [-7.729, 3.359, -15.891], [-4.68, 8.627, -15.912], [-6.856, -1.171, -15.87], [-2.867, -0.42, -15.895], [-3.365, 1.838, -15.891], [-9.546, 1.898, -15.88], [-1.66, 3.339, -15.877], [-8.189, -4.984, -15.827], [-8.641, 0.82, -14.262], [-4.255, -0.749, -14.249], [-5.117, 3.904, -14.244], [-7.19, 4.62, -14.242], [-3.857, 7.55, -14.252], [-3.047, 3.146, -14.226], [-5.5, -4.41, -14.236], [-1.706, 6.867, -14.196], [-5.916, -2.174, -14.164], [-6.806, 2.372, -14.109], [-5.575, 6.112, -14.171], [-1.285, 4.628, -14.114], [-3.818, -2.988, -14.115], [-8.937, 3.054, -14.089], [-0.795, 2.356, -14.106], [-3.376, 5.369, -14.112], [-4.721, 1.624, -14.076], [-8.153, -1.372, -14.098], [-7.67, -3.689, -14.1], [-2.642, 0.825, -14.078], [-6.416, 0.068, -14.064], [-7.19, -5.858, -14.08], [-2.173, -1.512, -14.039], [-2.048, 9.011, -14.042], [-8.622, -2.662, -12.31], [-6.076, 1.328, -12.221], [-9.109, 4.268, -12.222], [-1.628, 1.601, -12.204], [-3.112, 9.512, -12.12], [-9.022, 0.325, -11.966], [-5.944, -3.801, -11.968], [-3.732, -0.528, -11.934], [-6.226, 4.243, -11.911], [-4.371, 6.786, -11.951], [-2.883, 4.152, -11.87], [-0.206, 0.116, -11.352], [-4.279, -0.098, -9.38], [-8.735, 0.055, -9.37], [-6.446, -3.778, -9.379], [-4.407, 7.456, -9.348], [-6.463, 3.75, -9.289], [-2.23, 3.85, -9.28], [-0.048, 0.057, -9.164], [-8.714, -4.915, -8.444], [-2.208, 6.335, -8.39], [-6.523, -1.253, -8.462], [-8.68, 2.559, -8.43], [-2.17, -1.347, -8.388], [-4.307, 2.447, -8.423], [-6.516, 6.22, -8.365], [-8.692, -5.018, -5.757], [-2.173, 6.273, -5.757], [-6.519, -1.255, -5.757], [-8.692, 2.509, -5.757], [-2.173, -1.255, -5.757], [-4.346, 2.509, -5.757], [-6.519, 6.273, -5.757], [-6.519, -3.764, -4.877], [-8.692, 0.0, -4.877], [-4.346, 0.0, -4.877], [-6.519, 3.764, -4.877], [0.0, 0.0, -4.877], [-2.173, 3.764, -4.877], [-4.346, 7.528, -4.877], [-6.519, -3.764, -2.212], [-8.692, 0.0, -2.212], [-4.346, 0.0, -2.212], [-6.519, 3.764, -2.212], [0.0, 0.0, -2.212], [-2.173, 3.764, -2.212], [-4.346, 7.528, -2.212], [-8.692, -5.018, -1.332], [-2.173, 6.273, -1.332], [-6.519, -1.255, -1.332], [-8.692, 2.509, -1.332], [-2.173, -1.255, -1.332], [-4.346, 2.509, -1.332], [-6.519, 6.273, -1.332], [-8.692, -5.018, 1.332], [-2.173, 6.273, 1.332], [-6.519, -1.255, 1.332], [-8.692, 2.509, 1.332], [-2.173, -1.255, 1.332], [-4.346, 2.509, 1.332], [-6.519, 6.273, 1.332], [-6.519, -3.764, 2.212], [-8.692, 0.0, 2.212], [-4.346, 0.0, 2.212], [-6.519, 3.764, 2.212], [0.0, 0.0, 2.212], [-2.173, 3.764, 2.212], [-4.346, 7.528, 2.212], [-6.519, -3.764, 4.877], [-8.692, 0.0, 4.877], [-4.346, 0.0, 4.877], [-6.519, 3.764, 4.877], [0.0, 0.0, 4.877], [-2.173, 3.764, 4.877], [-4.346, 7.528, 4.877], [-8.692, -5.018, 5.757], [-2.173, 6.273, 5.757], [-6.519, -1.255, 5.757], [-8.692, 2.509, 5.757], [-2.173, -1.255, 5.757], [-4.346, 2.509, 5.757], [-6.519, 6.273, 5.757], [-8.753, -4.888, 8.425], [-2.168, 6.339, 8.43], [-6.483, -1.249, 8.461], [-8.723, 2.505, 8.44], [-2.082, -1.303, 8.39], [-4.362, 2.373, 8.418], [-6.526, 6.218, 8.361], [0.004, 0.108, 9.18], [-6.493, 3.703, 9.224], [-2.308, 3.848, 9.288], [-6.479, -3.781, 9.27], [-4.241, -0.135, 9.4], [-4.405, 7.499, 9.334], [-8.647, 0.004, 9.505], [-1.981, 8.983, 11.743], [-9.45, -1.928, 11.796], [-3.188, 3.214, 11.87], [-6.685, 4.115, 11.884], [-7.192, 0.629, 11.876], [-8.924, -6.364, 11.914], [-6.159, -3.818, 11.933], [-4.834, 7.164, 11.945], [-3.515, -0.724, 11.97], [-6.692, 6.164, 12.82], [-3.945, 9.075, 12.864], [-4.229, -2.674, 12.886], [-1.709, 7.11, 13.117], [-4.897, 3.722, 13.126], [-7.514, -5.053, 13.12], [-2.219, 4.718, 13.157], [-6.872, 2.347, 13.168], [-8.166, -0.866, 13.174], [-8.938, 1.235, 13.185], [-10.681, 3.102, 13.18], [-1.953, 0.229, 13.213], [-1.61, 2.488, 13.251], [-1.092, -0.87, 14.948], [-9.288, -0.047, 14.945], [-3.668, 2.174, 14.965], [-6.741, -3.07, 14.986], [-4.533, -3.837, 14.968], [-7.996, 3.685, 15.001], [-8.855, -2.302, 14.999], [-4.542, 6.683, 14.989], [-6.242, 5.197, 14.989], [-5.425, 0.684, 15.02], [-2.367, 5.969, 15.023], [-5.814, 2.93, 15.036], [-4.964, -1.592, 14.995], [-8.001, -6.822, 15.026], [-2.811, 8.164, 15.022], [-2.848, -2.362, 15.006], [-8.49, -4.609, 15.033], [-6.29, -5.362, 15.014], [-9.738, 2.228, 15.068], [-4.089, 4.449, 15.065], [-7.574, 1.468, 15.084], [-3.286, -0.071, 15.075], [-1.557, 1.4, 15.088], [-1.902, 3.706, 15.087], [-7.124, -0.87, 15.096], [-7.149, -4.352, 16.834], [-8.887, -5.853, 16.829], [-8.893, 4.695, 16.826], [-1.946, 0.171, 16.857], [-10.624, 3.199, 16.855], [-8.446, 2.454, 16.842], [-3.67, -1.345, 16.825], [-3.672, 9.192, 16.82], [-10.195, 0.93, 16.824], [-8.009, 0.173, 16.842], [-5.411, -2.838, 16.812], [-5.418, 7.693, 16.806], [-3.236, 6.951, 16.833], [-9.741, -1.321, 16.819], [-7.572, -2.084, 16.865], [-7.147, 6.19, 16.836], [-4.983, 5.442, 16.831], [-2.801, 4.706, 16.858], [-9.307, -3.578, 16.831], [-6.7, 3.95, 16.826], [-4.534, 3.193, 16.863], [-2.377, 2.438, 16.852], [-6.265, 1.693, 16.849], [-4.103, 0.944, 16.825], [-5.831, -0.575, 16.832], [-6.28, -5.341, 18.625], [-8.014, -6.844, 18.622], [-8.008, 3.694, 18.609], [-1.058, -0.83, 18.62], [-9.75, 2.19, 18.634], [-7.573, 1.435, 18.632], [-2.809, -2.332, 18.613], [-2.797, 8.207, 18.635], [-9.316, -0.07, 18.608], [-7.144, -0.83, 18.635], [-4.535, -3.836, 18.617], [-4.541, 6.705, 18.606], [-2.362, 5.952, 18.634], [-8.877, -2.327, 18.621], [-6.708, -3.077, 18.611], [-6.277, 5.196, 18.627], [-4.102, 4.45, 18.64], [-1.93, 3.696, 18.631], [-8.45, -4.592, 18.621], [-5.847, 2.944, 18.634], [-3.67, 2.179, 18.619], [-1.499, 1.431, 18.63], [-5.409, 0.687, 18.638], [-3.247, -0.072, 18.626], [-4.969, -1.582, 18.621], [-7.146, -4.338, 20.393], [-8.886, -5.846, 20.383], [-8.883, 4.694, 20.388], [-1.936, 0.177, 20.419], [-10.624, 3.19, 20.413], [-8.444, 2.434, 20.414], [-3.67, -1.333, 20.413], [-3.672, 9.202, 20.409], [-10.193, 0.925, 20.411], [-8.01, 0.174, 20.412], [-5.404, -2.83, 20.403], [-5.408, 7.707, 20.401], [-3.233, 6.952, 20.426], [-9.754, -1.326, 20.4], [-7.579, -2.076, 20.416], [-7.138, 6.197, 20.41], [-4.971, 5.442, 20.403], [-2.804, 4.697, 20.415], [-9.325, -3.585, 20.402], [-6.709, 3.938, 20.414], [-4.537, 3.185, 20.433], [-2.37, 2.433, 20.412], [-6.275, 1.684, 20.413], [-4.106, 0.931, 20.412], [-5.842, -0.571, 20.41], [-6.268, -5.341, 22.173], [-8.01, -6.842, 22.163], [-8.007, 3.681, 22.166], [-1.056, -0.823, 22.205], [-9.75, 2.189, 22.209], [-7.57, 1.435, 22.194], [-2.815, -2.32, 22.189], [-2.796, 8.213, 22.217], [-9.305, -0.07, 22.186], [-7.147, -0.831, 22.2], [-4.551, -3.833, 22.184], [-4.539, 6.696, 22.201], [-2.364, 5.946, 22.203], [-8.873, -2.335, 22.181], [-6.707, -3.068, 22.166], [-6.283, 5.196, 22.201], [-4.103, 4.432, 22.214], [-1.92, 3.694, 22.183], [-8.452, -4.581, 22.16], [-5.846, 2.939, 22.209], [-3.672, 2.179, 22.199], [-1.502, 1.43, 22.176], [-5.405, 0.685, 22.24], [-3.242, -0.062, 22.201], [-4.972, -1.583, 22.198]]}}], "notes_on_the_results": {"notes": ["in cells 1 and 2 the two interfaces together are rich in the semiconductor's anions, as the search could choose among a face's endings and add atoms; a real contact with fewer to draw on could have another barrier", "the chemical potentials given are in the middle of the range that the two crystals allow; the search could add or remove atoms at those, as if from a reservoir, and the interface energy includes what that gained; had the two crystals been their only source, with pure elements left over, the same cells would give about 1.7 J/m², or less if those elements reacted in turn", "at electron barriers under 0.16 eV the Fermi level is inside r²SCAN's own conduction band, whose electrons may hold the barrier up", "the calculated gap is 0.2 to 0.4 eV narrower than the measured one"]}, "run_times": ["structure search with the learned potential PET-MAD, 5 runs (117 to 292 atoms): 1,013 to 2,415 s each on 16 vCPUs (AMD EPYC).", "r²SCAN relaxation in our DFT code (203 atoms): 204 s on 16 vCPUs (AMD EPYC).", "r²SCAN single point in our DFT code (203 atoms): 441 s on 60 vCPUs (AMD EPYC).", "r²SCAN relaxation in our DFT code (292 atoms): 482 s on 60 vCPUs (Intel Xeon).", "r²SCAN single point in our DFT code (292 atoms): 398 s on 60 vCPUs (AMD EPYC)."]}